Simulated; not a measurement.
{"formula": "BaCu6Ge2S8", "space_group": "Pbcm", "property": "doping limits", "method": {"name": "r²SCAN supercells of the charged native defects, at one k-point, corrected for their size, and set against HSE06's band edges", "program": "VASP 6.6.1, with our DFT code for the band edges and the permittivity, and pydefect 0.10.1 for the correction", "known_error": "Where two crystals' limits differed by 0.75 eV or more, the one with the lower value had reached the higher measured carrier density in 26 of 26 p-type pairs, mostly against three oxides, and 36 of 47 n-type ones, and in wide gaps the limits can be too hopeful by 0.7 eV or more."}, "notes": ["The limits are from vacancies of Ba, Cu, Ge and S; interstitial Ba, Cu, Ge and S; the antisites S on Ba, S on Cu, S on Ge, Ba on S, Ba on Cu, Cu on S, Ge on Ba, Ge on Cu, Cu on Ba, Cu on Ge and Ge on S. Of the sites of S, only three were calculated. Net charges are in brackets, with any spin. With its electrons paired, each is taken at its usual charges, or, if it has none, at growing charges of both signs, up to one that is too great for it, and beyond 4 only as far as its ions' full charges lead. Unpaired electrons are tried where one of those states has a level for them. A listed state needn't be the defect's stable one anywhere in the gap, and at a high charge may include carriers that the host traps beside it. The supercell has 136 atoms, and its images lie 12.2 Å apart. There, at one mean-value k-point, away from Γ, VASP relaxed 128 defect structures with PBEsol, and then, with r²SCAN, each defect's best at each charge that it held. A relaxation stops, often at its first step in the second functional, once it is predicted to gain under 4 meV more in the first or 8 meV in the second, and that gain is counted. One that runs out of steps may have up to 50 meV left. The size correction (after Kumagai and Oba) uses a static permittivity of 11.2 to 12.6 by axis.", "A limit is the Fermi level at which the first of these native defects costs nothing, and says nothing of whether a dopant dissolves or is shallow.", "The remaining notes are on the crystal's structure and ground state.", "r²SCAN puts Cu's and Ag's filled d levels too high, so such a compound's gap is typically 0.6 to 1.1 eV too narrow, and can close."], "values": {"host_band_gap_eV": 2.09, "p_type_limit_above_valence_band_eV": null, "n_type_limit_below_conduction_band_eV": 0.91, "growth_for_these_limits": "the best for each doping"}, "structure": {"cell": {"a": 6.109, "b": 11.979, "c": 17.485}, "sites": [["Ba", "4d", 0.0693, 0.2281, 0.25], ["Cu", "8e", 0.0517, 0.0042, 0.6285], ["Cu", "8e", 0.4424, 0.5926, 0.5469], ["Cu", "8e", 0.4924, 0.2059, 0.1247], ["Ge", "4c", 0.0082, 0.25, 0], ["Ge", "4d", 0.4566, 0.9573, 0.25], ["S", "4d", 0.1903, 0.4962, 0.25], ["S", "4d", 0.4219, 0.7716, 0.25], ["S", "8e", 0.2251, 0.63, 0.0556], ["S", "8e", 0.2285, 0.1656, 0.584], ["S", "8e", 0.3128, 0.0269, 0.1404]], "relaxed_in": "r²SCAN", "starting_structure": "a calculated one from the Materials Project"}, "ground_state": {"method": "r²SCAN", "program": "our DFT code", "energy_above_hull_meV_per_atom": 24, "magnetic_order": "none"}, "notes_on_the_results": {"notes": ["Aligned by the mean electrostatic potential, HSE06's valence-band top lies 0.71 eV below r²SCAN's, and its conduction-band bottom 0.17 eV above r²SCAN's, whose gap is 1.21 eV with the supercell's settings. The chemical potentials are bounded by the crystal's competing phases, calculated in our DFT code with r²SCAN at 0 K. Any lower form of its own formula is ignored. These energies put the crystal 24 meV per atom above its competing phases of other formulas, which is within the functional's error, so it is taken as level with them, which narrows the chemical potentials' range or fixes them.", "p-type limit: not settled, since the atoms didn't settle around one form of interstitial Ge (2+), which might pin first. The structures that did settle put it at −0.42 eV or more, counted from the valence-band top into the gap. Only with the Fermi level at that value would interstitial Cu (+) cost nothing. This is with chemical potentials, counted from the elements at 0 K, of −4.32 eV for Ba, 0.00 eV for Cu, −0.68 eV for Ge and −0.69 eV for S, in equilibrium with elemental Cu, solid Cu₃GeS₄ from Alexandria, solid BaCu₂GeS₄ from the Materials Project and solid BaCu₃S₃ from Alexandria.", "In that growth, with the Fermi level at the valence-band top, the formation energies, in the order in which the donors would pin it, are 0.42 eV for interstitial Cu (+), 0.56 eV for Ba on Cu (+), 1.29 eV for interstitial Ge (2+), 1.57 eV for interstitial Ba (2+), 1.68 eV for Ba on S (2+), 0.93 eV for Ge on Cu (+), 1.17 eV for Cu on S (+), 2.28 eV for interstitial Ge (+, spin 1/2), 2.86 eV for interstitial Ba (+, spin 1/2) and 3.05 eV for Ba on S (+, spin 1/2). Interstitial Cu (+) has 4 S at 2.48 to 2.66 Å, 3 Cu at 2.49 to 2.53 Å and 1 Ge at 2.78 Å.", "n-type limit: 0.91 eV, counted from the conduction-band bottom into the gap. With the Fermi level there, the Cu vacancy (−) costs nothing. This is in the same growth.", "In that growth, with the Fermi level at the conduction-band bottom, the formation energies, in the order in which the acceptors would pin it, are −0.91 eV for the Cu vacancy (−), −1.35 eV for the Ba vacancy (2−), −1.25 eV for Cu on Ge (2−, spin 1/2), −1.44 eV for Cu on Ge (3−), −0.17 eV for Cu on Ba (−), −0.36 eV for the Ge vacancy (3−, spin 1/2), −0.43 eV for the Ge vacancy (4−), 0.16 eV for interstitial S (2−), 0.73 eV for S on Ba (4−), 1.00 eV for Cu on S (3−), 0.71 eV for S on Ba (2−), 0.71 eV for the S vacancy (2−), 1.32 eV for Ge on S (2−), 1.43 eV for Cu on S (2−, spin 1/2), 3.46 eV for Ba on S (4−), 0.94 eV for the S vacancy (−, spin 1/2), 1.41 eV for Cu on S (−), 1.53 eV for interstitial S (−, spin 1/2), 1.62 eV for S on Ba (−, spin 1/2), 1.65 eV for Ge on S (−, spin 1/2) and 3.84 eV for Ba on S (2−). Where a defect costs more at a greater charge, by these energies it never takes that charge with the Fermi level in the gap. Around the Cu vacancy (−), its 3 nearest S (at first 2.27 to 2.31 Å away) move about 0.1 Å outwards.", "The S vacancy (2+), the S vacancy (+), interstitial Ge (4+), interstitial Ge (3+), S on Ba (2+), S on Ba (+), S on Cu (3+), S on Cu (+), S on Cu (2+), S on Ge (2+), S on Ge (+), Ba on S (4+), Ba on S (3+), Cu on S (3+), Cu on S (2+), Ge on Ba (2+), Ge on Ba (+), Ge on Cu (3+), Ge on Cu (2+) and the Ba vacancy (−) are left out, since each doesn't hold that charge here, and takes electrons from the valence band or from distant atoms. S on Ba (3−), Ba on S (−) and Ba on S (3−) are left out, since each doesn't hold that charge here, and gives electrons to the conduction band or to distant atoms. Whether a defect holds a charge was tested only in PBEsol or r²SCAN, so a state that is left out might be held with the Fermi level between r²SCAN's band edge and HSE06's. A hole or an electron in a wide orbital that is made of a band's own states is taken to move with that band's edge from r²SCAN to HSE06. The formation energies above include that change, which is 0.71 eV for interstitial S (−, spin 1/2)."]}, "run_times": {"this_property": ["Our DFT code, r²SCAN single point (68 atoms, 8 k-points): 21 s on 16 vCPUs (AMD EPYC).", "Our DFT code, HSE06 single point with band energies (68 atoms, 4 k-points, bands at 3 k-points): 11 min on 32 vCPUs (AMD EPYC).", "Our DFT code, r²SCAN single point with band energies (68 atoms, 20 k-points, bands at 4 k-points): 33 s on 16 vCPUs (AMD EPYC).", "Our DFT code, r²SCAN DFPT Γ-point phonons, permittivity and Born charges with their ground state (68 atoms, 24 k-points, further k-points of its own for the field's response): 22 min on 16 vCPUs (AMD EPYC).", "pydefect, finite-size charge corrections, 159 runs: 2 to 5 s each on 4 vCPUs, summing to 5.7 min.", "Its runs, timed or not, include those on the perfect crystal, and any on an element, but not those behind its hull of competing phases."]}}